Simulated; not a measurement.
{"step": "C2H4* → 2 CH2*", "face": "HfSi(210)", "about": "Part of a network of reactions for the thermal atomic layer deposition of HfSi on itself. The slab was cut from the crystal at rev-vdW-DF2's lattice (a = 6.878, b = 3.778, c = 5.234 Å), and is 6.0 Å thick, with its lowest 42% of atoms held and Si outermost. In rev-vdW-DF2 it had the lowest surface energy of 39 endings of 9 low-index faces that aren't polar, each in its smallest cell, at chemical potentials midway between those of the film's equilibria with its two neighbouring solids. In rev-vdW-DF2's tests of this slab with Cl, CO and an adatom, a finer k-mesh than the energies' moved an energy of adsorption by up to 0.004 eV (0.2%), a wider cell (where the site was the same) by 0.009 eV (0.5%), and more held layers by 0.07 eV (4.1%), where the percentages are of those energies' mean size.", "method": "Plane-wave PAW DFT in our DFT code. rev-vdW-DF2 made the structures and vibrations, from starts that learned potentials proposed, and r²SCAN+rVV10, optB88-vdW and RPBE are single points on those structures. optB88-vdW is close kin to rev-vdW-DF2, so their agreement shows little, and RPBE has no dispersion, so it binds large fragments too weakly. A star marks what is adsorbed. Each fragment is alone in its cell on a clean face, where a film that grows is crowded and rough. Energies are electronic, with no zero-point energy unless they say so. The slab is Hf24Si24, with its lowest 20 atoms held, in a cell of 1.07 nm² by 22.5 Å, with a dipole correction. Its k-mesh is 2×2 shifted for structures and 3×3 for energies, which are extrapolated from a Gaussian smearing of 0.2 eV. Each energy had a search for lower electronic states. rev-vdW-DF2's also tested for a magnet, and the other methods have spin only where it found one. Wavenumbers are with the slab held still, so by the reduced mass the stretch of a bond to one of its atoms is too low, by up to about half where that atom is much the lighter. Reactants and products are each at their lowest found, and apart, from runs that aren't among those timed here. Free molecules and solids were relaxed in rev-vdW-DF2 too, in cells and meshes of their own, and each method has one cutoff for them and the slab. Atoms count as bonded within 1.22 times the sum of their covalent radii plus 0.1 Å, and hollows of different stacking aren't told apart.", "search": "The learned potential PET-MAD began 18 scans and 40 guesses with the bonds half made, and refined the lowest, which it also tried at 24 other places. Another learned potential climbed from 32 copies of the lowest tops. DFT tried 3 of the lowest paths, and a lower one may exist. Moves between sites and conformers are taken to be faster than the step. One calculator jumped between all these structures, which is the likely cause of any warning on its trajectory's energy.", "known_errors": ["Against 15 barriers of small molecules on Ru, Rh, Ir and NiAl, derived from measurements (three are those of functionals that match molecular beams, one of them RPBE), the mean absolute error was 0.41 eV (46% of the mean size) in rev-vdW-DF2, 0.50 (55%) in r²SCAN+rVV10, 0.35 (39%) in optB88-vdW and 0.16 (18%) in RPBE. On average rev-vdW-DF2 put the 7 from the gas 0.56 eV (77%) too low, the 5 splittings on the surface 0.29 eV (31%) too low and the 3 recombinations 0.28 eV (22%) too high. In rev-vdW-DF2, 29 differences between them of over 0.2 eV (0.87 on average) were 58% off, and 86% had the right sign. So rev-vdW-DF2 missed our pass mark (0.2 eV and 25%, with differences under 50% off and 85% right in sign). RPBE met it. Trends between faces are barely tested. No measured case had a halogen, a precursor or a large ligand, or was on Mo or a silicide.", "A random 162 steps were searched again on PET-MAD alone, about three times as hard and from another seed. In rev-vdW-DF2 its top was over 0.1 eV lower (about 14% of a typical barrier) in 24, and that much higher in 11. Only 10 of the lower ones were converged saddles that lead to the products, and those were at most 0.5 eV lower.", "As a test of the program alone, VASP made r²SCAN+rVV10 single points on the same structures for 1099 steps of smaller fragments without spin. Its barriers differed from our DFT code's by a mean 0.004 eV (0.6% of their mean size), and by at most 0.03."], "outcome": "The top is a saddle that was converged on DFT's forces, with a negative curvature along its mode. DFT relaxations from its two sides gave the structures before and after it. Those could stop at 0.05 eV/Å, so either may be a shelf and no true minimum.", "top_above_the_reactants_eV": {"rev-vdW-DF2": 1.24, "r²SCAN+rVV10": 1.3, "optB88-vdW": 1.34, "RPBE": 1.59, "range": "0.35 eV, 26% of their mean size (0.10 eV without RPBE)"}, "top_above_the_free_molecule_eV": {"rev-vdW-DF2": 0.41, "r²SCAN+rVV10": 0.41, "optB88-vdW": 0.49, "RPBE": 1.32, "range": "0.91 eV, 138% of their mean size (0.08 eV without RPBE)", "signs": "agree"}, "reaction_energy_eV": {"rev-vdW-DF2": -0.4, "r²SCAN+rVV10": -0.53, "optB88-vdW": -0.31, "RPBE": -0.01, "range": "0.52 eV, 166% of their mean size (0.22 eV without RPBE)", "signs": "too near zero to tell"}, "rates": {"about": "By transition-state theory, at kT/h over the highest in free energy of the top and the two sides, with no tunnelling, diffusion or count of equivalent paths. Where two fragments meet, a constant is per site, and is to be multiplied by both coverages. The adsorbate's atoms vibrate harmonically on a rigid slab, with imaginary modes and those under 50 cm⁻¹ raised to that, which understates the entropy of what is loosely bound.", "°C": [200, 300, 400], "forward": {"rev-vdW-DF2_zero_point_change_to_the_top_eV": -0.15, "rev-vdW-DF2_prefactor_over_the_top_at_300_°C_per_s": "3.3e+11", "log10_rate_constant_per_s": {"rev-vdW-DF2": [-0.1, 2.0, 3.4], "r²SCAN+rVV10": [-0.8, 1.4, 2.9], "optB88-vdW": [-1.3, 1.0, 2.6], "RPBE": [-3.9, -1.2, 0.7], "range": [3.8, 3.2, 2.7], "range_without_RPBE": [1.2, 1.0, 0.8]}}, "backward": {"rev-vdW-DF2_zero_point_change_to_the_top_eV": 0.01, "rev-vdW-DF2_prefactor_over_the_top_at_300_°C_per_s": "8.3e+12", "log10_rate_constant_per_s": {"rev-vdW-DF2": [-4.6, -1.5, 0.6], "r²SCAN+rVV10": [-6.7, -3.3, -0.9], "optB88-vdW": [-4.8, -1.7, 0.5], "RPBE": [-4.3, -1.3, 0.8], "range": [2.4, 2.0, 1.7], "range_without_RPBE": [2.1, 1.8, 1.5]}}, "from_the_gas": {"about": "Of an ideal gas that is trapped at every collision, and then either leaves or takes this step, on 15 sites a nm².", "collisions_per_site_and_s_at_10_Pa": [15000.0, 14000.0, 13000.0], "log10_chance_per_collision": {"rev-vdW-DF2": [-7.3, -6.6, -6.1], "r²SCAN+rVV10": [-7.4, -6.7, -6.2], "optB88-vdW": [-8.2, -7.4, -6.7], "RPBE": [-17.1, -14.7, -13.0], "range": [9.8, 8.1, 6.9], "range_without_RPBE": [0.9, 0.8, 0.6]}}}, "in_rev-vdW-DF2": {"apart": {"C2H4*": "C to 1 Hf (×2)", "CH2*": "C to 2 Hf and 1 Si"}, "along_the_path": {"before": {"eV_against_the_top_on_the_structures_mesh": -1.24, "parting_C1–C4_Å": 1.49, "bonded": "C to 2 Hf (×2); H to 1 Hf (×2)"}, "top": {"eV_against_the_top_on_the_structures_mesh": 0.0, "parting_C1–C4_Å": 2.2, "bonded": "C to 2 Hf; C to 2 Hf and 1 Si; H to 1 Hf"}, "after": {"eV_against_the_top_on_the_structures_mesh": -0.96, "parting_C1–C4_Å": 3.22, "bonded": "C to 2 Hf and 1 Si (×2); H to 1 Hf (×2)"}}, "at_the_top": {"bonds_to_the_slab_Å": {"C1–Hf(s)": [2.26, 2.49], "C4–Si(s)": [2.17], "C4–Hf(s)": [2.37, 2.43], "H6–Hf(s)": [2.22]}, "own_bonds_Å": {"C1–H2": 1.12, "C1–H3": 1.1, "C4–H5": 1.09, "C4–H6": 1.13}, "bader_charge_e": -1.35, "bader_charges_e": {"C1": -0.63, "H2": -0.01, "H3": 0.04, "C4": -0.78, "H5": 0.05, "H6": -0.02}, "work_function_eV": {"clean": 4.4, "with_it": 4.05}, "d_band_centre_of_the_bonded_atoms_when_clean_eV": 1.4, "largest_move_of_a_slab_atom_Å": 0.26, "wavenumbers_cm-1": "466i 189 197 274 427 465 511 597 679 731 876 897 1318 1357 2608 2765 3005 3037", "structure_Å": "C1 0.00 0.00 1.12; H2 -0.96 -0.29 1.62; H3 0.64 0.43 1.90; C4 0.97 -1.97 1.12; H5 1.49 -1.73 2.05; H6 0.08 -2.60 1.43; Hf(s) 1.03 -0.59 -0.81; Hf(s) -1.84 0.75 -0.38; Hf(s) 0.47 -3.79 -0.40; Si(s) 2.79 -2.53 0.07"}}, "notes": ["No barrier was sought between the gas and its adsorbed state."], "run_times": ["a search for a fragment's poses with the learned potential PET-MAD (54 atoms): 120 s on 16 vCPUs (AMD EPYC).", "a search for a step's saddles with the learned potential PET-MAD (54 atoms): 268 s on 16 vCPUs (AMD EPYC).", "rev-vdW-DF2 search for a saddle and its ends in our DFT code, with the learned potential PET-MAD choosing the steps (54 atoms): 1,803 s on 16 vCPUs (Intel Xeon).", "rev-vdW-DF2 relaxation of a slab in our DFT code (48 atoms): 69 s on 16 vCPUs (Intel Xeon).", "rev-vdW-DF2 single point on a slab in our DFT code, with a search for lower electronic states, 3 runs (48 to 54 atoms): 25 to 323 s each on 16 vCPUs (AMD EPYC, Intel Xeon).", "r²SCAN+rVV10 single point on a slab in our DFT code, with a search for lower electronic states, 2 runs (48 to 54 atoms): 79 to 90 s each on 16 vCPUs (AMD EPYC).", "optB88-vdW single point on a slab in our DFT code, with a search for lower electronic states, 2 runs (48 to 54 atoms): 34 to 50 s each on 16 vCPUs (AMD EPYC).", "RPBE single point on a slab in our DFT code, with a search for lower electronic states, 2 runs (48 to 54 atoms): 24 to 40 s each on 16 vCPUs (AMD EPYC).", "searches for saddles and their ends with a learned potential, and not DFT (54 atoms): 15 s on one shared H100.", "rev-vdW-DF2 force constants of an adsorbate by finite differences in our DFT code (54 atoms): 419 s on 16 vCPUs (AMD EPYC)."]}